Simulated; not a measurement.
{"formula": "BaAuScS3", "space_group": "P2_1/m", "property": "Mössbauer parameters", "of": {"nucleus": "197Au"}, "method": {"name": "r²SCAN", "program": "dft", "known_error": "Those of linear gold(I) were 11 to 38% too small, and those of square-planar gold(III) up to 1.9 mm/s off, most of all where the measured one is near zero."}, "notes": ["Spin–orbit coupling is left out, which can move the gradients at and beside Au. In our tests it moved some heavy elements' by next to nothing, and Bi's in Bi₂Se₃ by over half.", "The remaining notes are on the crystal's structure and ground state.", "The ground state's two gaps alone don't show whether spin–orbit coupling has inverted the bands."], "caution": "The crystal's structure or ground state is in some doubt; see the notes after the results.", "values": {"sites": {"Au": {"isomer_shift_mm_per_s": null, "quadrupole_splitting_mm_per_s": 2.25, "Vzz_1e21_V_per_m2": 21.1, "asymmetry": 0.21, "Vzz_axis": "at 70° to its shortest bond (to S)"}}}, "structure": {"cell": {"a": 8.078, "b": 3.964, "c": 9.141, "beta": 107.84}, "sites": [["Ba", "2e", 0.2206, 0.25, 0.2515], ["Au", "2e", 0.1189, 0.25, 0.5879], ["Sc", "2e", 0.6764, 0.25, 0.1566], ["S", "2e", 0.1093, 0.25, 0.8617], ["S", "2e", 0.5473, 0.25, 0.863], ["S", "2e", 0.7112, 0.25, 0.4526]], "relaxed_in": "r²SCAN", "starting_structure": "a calculated one from the Open Quantum Materials Database"}, "ground_state": {"method": "r²SCAN", "program": "dft", "energy_above_hull_meV_per_atom": 102, "magnetic_order": "none"}, "notes_on_the_results": {"notes": ["The parameters are for atoms at rest. Velocities are for the γ ray of 77.3 keV. The splitting has the sign of eQVzz, for the ground level's tabulated quadrupole moment Q of +547 mb (Stone, IAEA, INDC(NDS)-0833, 2021).", "At Au the isomer shift comes out as −1.35 mm/s.", "By Löwdin's projections in the DFT code, Au's d orbitals hold 9.70 electrons, and dxy + dx²−y² − (dxz + dyz)/2 − dz² is −0.03, with z along the axis of Vzz. These counts move charge from anions to cations, so they compare only between sites with like neighbours, and to about 0.03 electron. A positive imbalance makes Vzz more positive, but uneven p orbitals, which aren't counted, often outweigh it.", "The isomer shift is against a source in Pt, from the density at the nucleus by a straight line that is fitted to the measured shifts of 12 sites. It misses those by nearly a fifth of their range, so the shift isn't given as a value.", "The remaining notes are on the crystal's structure and ground state.", "In r²SCAN, a gap as narrow as this crystal's is often half the real one, or less."]}, "run_times": {"this_property": ["r²SCAN single point with electric field gradients (12 atoms, 144 k-points): 52 s on 4 vCPUs (Intel Xeon).", "r²SCAN single point (12 atoms, 144 k-points): 26 s on 4 vCPUs (AMD EPYC).", "Together these used 5.2 vCPU-minutes."]}}